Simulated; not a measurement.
{"formula": "CaCu10Ag", "space_group": "Pmmm", "property": "relaxed structure and formation energy", "method": {"name": "r²SCAN", "program": "dft", "known_error": "On alloys and other crystals with few anions or none in our tests, it missed measured formation enthalpies by 0.05 eV per atom and volumes by 1.5% on average. Its competing phases and elements may have used any of our builds. Put on one zero, their energies agreed within 0.13 meV per atom in nine of ten, but about one magnetic run in fifty ended in another state."}, "notes": ["A learned potential took the relaxation's first steps, and DFT finished it. No distortion of lower symmetry was looked for, except any that an order of spins or orbitals brings, so the crystal may be unstable against one.", "The hull is built from a list of measured and predicted phases of these elements, in the same method. Most of those were relaxed by a learned potential and then loosely by DFT, which in a few left the potential's cell as it was.", "In our tests the cohesive energies of 22 transition metals missed by 0.4 eV per atom on average, and a compound carries its elements' errors in proportion.", "The states at the Fermi level are averaged over about 0.1 eV.", "A label such as Cu1 counts that element's sites, in the structure's order.", "The formation energy is relative to fcc Ca, fcc Cu and fcc Ag.", "Our list of phases has no other structure of this formula, so none was compared."], "values": {"formation_energy_eV_per_atom": 0.006, "energy_above_hull_meV_per_atom": 71, "cohesive_energy_eV_per_atom": 3.65, "band_gap_eV": 0.0, "states_at_fermi_level_per_eV_per_atom": 0.29, "unenhanced_sommerfeld_coefficient_mJ_per_K2_per_mol_of_atoms": 0.67, "density_g_per_cm3": 7.73, "volume_Å3_per_atom": 14.03, "magnetic_order": "none", "dimensions_of_bonding": 3, "is_polar": false, "nearest_neighbours_Å": {"Cu–Cu": 2.42, "Cu–Ag": 2.71, "Ca–Cu": 2.9}, "neighbours": {"Ca": "18 Cu at 2.90 to 3.21 Å", "Cu1": "8 Cu at 2.42 Å and 4 Ag at 3.17 Å [distorted icosahedron]", "Cu2": "8 Cu (4 at 2.49 and 4 at 2.55 Å) and 4 Ca at 3.17 Å [distorted icosahedron]", "Cu3": "9 Cu at 2.42 to 2.81 Å, 2 Ag at 2.79 Å and 1 Ca at 2.93 Å", "Cu4": "9 Cu at 2.44 to 3.11 Å, 1 Ag at 2.71 Å and 2 Ca at 2.90 Å", "Cu5": "8 Cu at 2.42 to 2.49 Å, 2 Ag at 3.15 Å and 2 Ca at 3.21 Å [distorted icosahedron]", "Ag": "18 Cu (6 at 2.71 to 2.79 and 12 at 3.15 to 3.17 Å)"}, "lowest_mixture_of_other_formulas": [{"formula": "Cu", "share_of_atoms": 0.536}, {"formula": "CaCu5", "space_group": "P6/mmm", "share_of_atoms": 0.357, "formation_energy_eV_per_atom": -0.115, "structure_is_from": "the Materials Project"}, {"formula": "Ca2Ag7", "space_group": "Cmcm", "share_of_atoms": 0.107, "formation_energy_eV_per_atom": -0.218, "structure_is_from": "the Materials Project"}], "energy_above_that_mixture_meV_per_atom": 71}, "structure": {"cell": {"a": 4.033, "b": 4.897, "c": 8.526}, "sites": [["Ca", "1a", 0, 0, 0], ["Cu", "1d", 0.5, 0, 0.5], ["Cu", "1f", 0.5, 0.5, 0], ["Cu", "2q", 0, 0, 0.3438], ["Cu", "2r", 0, 0.5, 0.1826], ["Cu", "4v", 0.5, 0.2512, 0.255], ["Ag", "1g", 0, 0.5, 0.5]], "relaxed_in": "r²SCAN", "before_relaxation": {"source": "a calculated one from the Alexandria database", "space_group": "Pmmm", "cell": {"a": 4.102, "b": 4.916, "c": 8.676}, "sites": [["Ca", "1a", 0, 0, 0], ["Cu", "1d", 0.5, 0, 0.5], ["Cu", "1f", 0.5, 0.5, 0], ["Cu", "2q", 0, 0, 0.3432], ["Cu", "2r", 0, 0.5, 0.1832], ["Cu", "4v", 0.5, 0.2501, 0.2541], ["Ag", "1g", 0, 0.5, 0.5]]}}, "notes_on_the_results": {"notes": ["No lower state came from starting with parallel spins."]}, "run_times": {"relaxation_and_ground_state": ["The learned potential PET-MAD, first guess at the structure, which DFT may not use (12 atoms): 16 s on 4 vCPUs (Intel Xeon).", "r²SCAN single point, 5 runs (12 atoms): from 13 s (60 k-points, spin-polarised) to 29 s (504 k-points) on 4 vCPUs, summing to 96 s.", "r²SCAN relaxation (12 atoms, 252 k-points, 4 steps): 7 s on 16 vCPUs (AMD EPYC).", "r²SCAN single point with band energies (12 atoms, 252 k-points, bands at 236 k-points): 30 s on 16 vCPUs (Intel Xeon).", "Together these used 17 vCPU-minutes."]}}